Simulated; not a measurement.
{"formula": "Pt5Cu6Zn", "space_group": "Immm", "property": "optical response and colour of a metal", "method": {"name": "r²SCAN", "program": "dft", "known_error": "In our tests on 21 metals, its reflectance near 633 nm missed the measured one by 4 percentage points in the median, but by 19 to 28 in copper, TiN and AuAl₂, and in an earlier test by 38 in VN."}, "notes": ["The spectrum is that of independent particles, without local fields or spin–orbit coupling. The free electrons' damping isn't calculated, but taken as 0.1 eV. The transitions between bands are smeared by 0.1 eV, and their lifetimes, which would smooth peaks and dips, are left out.", "A reflectance is a flat surface's at normal incidence, and the colour is that of its mirror reflection in daylight. They and ε are means over polarisations. The film is free-standing and has that mean ε, and the sunlight is AM1.5G. The sphere is far smaller than the wavelength, and a value for a range is a mean over photon energy.", "r²SCAN puts the filled d bands of Cu too high, so any transitions from them begin too low, in a true metal by some tenths of an eV.", "The lowest plasmon is taken as the first energy at which ε₁ rises through zero with an ε₂ under 2, or under 5 if that zero is sharp."], "structure": {"cell": {"a": 3.828, "b": 7.277, "c": 11.475}, "sites": [["Pt", "2a", 0, 0, 0], ["Pt", "4i", 0, 0, 0.3434], ["Pt", "4j", 0.5, 0, 0.1691], ["Cu", "4h", 0, 0.2543, 0.5], ["Cu", "8l", 0, 0.2483, 0.1677], ["Zn", "2d", 0.5, 0, 0.5]], "relaxed_in": "r²SCAN", "starting_structure": "a calculated one from the Alexandria database"}, "values": {"unscreened_plasma_energy_of_free_electrons_eV": 5.24, "least_unscreened_plasma_energy_over_polarisations_eV": 4.69, "polarisation_of_plasmon_and_onset": "along a", "lowest_plasmon_eV": null, "interband_onset_eV": null, "reflectance_percent": {"450 nm": 59, "550 nm": 63, "633 nm": 63, "650 nm": 63}, "permittivity_at_633_nm": {"ε1": -7.3, "ε2": 22}, "interband_ε2": {"0.5 eV": 86, "0.75 eV": 39, "1 eV": 34, "1.25 eV": 29, "1.5 eV": 26, "2 eV": 21, "3 eV": 11, "5 eV": 5.2}, "plasmonic_quality_−ε1/ε2_at_633_nm": 0.34, "colour_CIELAB": {"L*": 83, "a*": -1, "b*": 3, "C*": 3}, "sunlight_absorbed_by_an_opaque_piece_percent": 33, "daylight_through_a_10_nm_film_percent": 21, "width_of_hyperbolic_range_eV": 0.0, "absorption_of_a_small_sphere_in_water_um2_per_um3": {"400 to 700 nm": 17, "700 to 1350 nm": 4.5}, "mean_interband_ε2_from_800_to_2500_nm": 38}, "ground_state": {"method": "r²SCAN", "program": "dft", "energy_above_hull_meV_per_atom": 31, "magnetic_order": "none"}, "notes_on_the_results": {"notes": ["The free electrons' plasma energy is 5.24 eV (6.0 along a, 4.9 along b and 4.7 along c). The plasmon is given for light polarised along a, where the crystal conducts best. That polarisation's ε₁ first rises through zero at 5.25 eV, but with an ε₂ of 5.3 that is too damped to count as a plasmon. That polarisation has no plasmon up to 24 eV.", "For light polarised along a, the ε₂ of the transitions between bands is already over 1 at 0.3 eV, the lowest energy that is looked at, so no onset is given.", "At 633 nm, depending on the polarisation, it reflects 61% along a, 65% along b and 62% along c, a contrast of 3 points by the unrounded values.", "The absorption of a small sphere of it in water has no strong, clear peak between 0.5 and 5 eV, but rises to 80 μm² per μm³ by 5 eV. The sphere's plasmon needs ε₁ near −3.5 and a small ε₂.", "From 5.24 eV to 6.45 eV, ε₁ is negative for one polarisation and positive for another, and that is the widest of several such stretches. But to count as hyperbolic it has to be larger in size than ε₂ in both, and no such range is 0.05 eV wide. Within that stretch it comes nearest at 5.79 eV, where ε is −0.64 + 6.0i along a, 0.60 + 5.5i along b and −0.11 + 6.0i along c."]}, "run_times": {"this_property": ["r²SCAN single point with independent-particle optics (12 atoms, 400 k-points, 100-point k-mesh for the optics, 186 bands, k·p interpolation between the k-points): 2.8 min on 4 vCPUs (AMD EPYC)."]}}